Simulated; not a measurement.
{"formula": "Nb2Rh2GaSb", "space_group": "I-42d", "property": "Raman spectrum", "method": {"name": "harmonic modes at Γ, from force constants, Born charges and Raman tensors by perturbation theory in r²SCAN, with Placzek's formula for a powder's areas at 532 nm and 300 K, off resonance", "program": "The DFT code, with our own scripts for the modes, their symmetries and their areas", "known_error": "In our tests on 40 insulators, half of 110 measured Raman lines were met within 1.4%, and nine in ten within 7%."}, "notes": ["Strongest means of largest area. Widths aren't calculated, and a narrow line may stand taller.", "Only a few kinds of bond are examined in naming a mode's motion, so it may also stretch others.", "Stability away from Γ wasn't calculated.", "The values leave out spin–orbit coupling.", "The remaining notes are on the crystal's structure and ground state.", "In an intermetallic compound, boride, carbide or silicide of a transition metal, the gap in r²SCAN can be too wide as well as too narrow."], "caution": "Some of these results are doubtful; see the notes after them.", "structure": {"cell": {"a": 6.069, "c": 12.111}, "sites": [["Nb", "8c", 0, 0, 0.2441], ["Rh", "8d", 0.2461, 0.25, 0.125], ["Ga", "4a", 0, 0, 0], ["Sb", "4b", 0, 0, 0.5]], "relaxed_in": "r²SCAN", "starting_structure": "a calculated one from the Open Quantum Materials Database"}, "values": {"lines_allowed_by_symmetry": 20, "strongest_line_cm-1": null, "strongest_line_percent_of_area": null, "strongest_line_efficiency_1e-9_per_cm_per_sr": null, "total_efficiency_1e-9_per_cm_per_sr": null, "lines": [{"frequency_cm-1": 114, "symmetry": "E", "area_percent_of_strongest": null, "kinetic_energy_and_motion": "Sb 58%, Rh 31%"}, {"frequency_cm-1": 123, "symmetry": "E", "area_percent_of_strongest": null, "kinetic_energy_and_motion": "Ga 32%, Rh 31%, Sb 25%"}, {"frequency_cm-1": 123, "symmetry": "B1", "area_percent_of_strongest": null, "kinetic_energy_and_motion": "Sb 60%, Nb 25%"}, {"frequency_cm-1": 138, "symmetry": "E", "area_percent_of_strongest": null, "kinetic_energy_and_motion": "Ga 57%, Nb 27%"}, {"frequency_cm-1": 143, "symmetry": "B2", "area_percent_of_strongest": null, "kinetic_energy_and_motion": "Sb 44%, Rh 33%, Ga 20%"}, {"frequency_cm-1": 154, "symmetry": "B1", "area_percent_of_strongest": null, "kinetic_energy_and_motion": "Ga 63%, Rh 20%"}, {"frequency_cm-1": 156, "symmetry": "E", "area_percent_of_strongest": null, "kinetic_energy_and_motion": "Nb 58%, Rh 39%"}, {"frequency_cm-1": 175, "symmetry": "E", "area_percent_of_strongest": null, "kinetic_energy_and_motion": "Nb 51%, Rh 40%"}, {"frequency_cm-1": 185, "symmetry": "A1", "area_percent_of_strongest": null, "kinetic_energy_and_motion": "Rh 93%"}, {"frequency_cm-1": 187, "symmetry": "E", "area_percent_of_strongest": null, "kinetic_energy_and_motion": "Ga 49%, Nb 36%"}, {"frequency_cm-1": 194, "symmetry": "B2", "area_percent_of_strongest": null, "kinetic_energy_and_motion": "Ga 43%, Nb 38%, Sb 15%"}, {"frequency_cm-1": 200, "symmetry": "A1", "area_percent_of_strongest": null, "kinetic_energy_and_motion": "Nb 93%"}, {"frequency_cm-1": 214, "symmetry": "B2", "area_percent_of_strongest": null, "kinetic_energy_and_motion": "Rh 61%, Ga 24%"}, {"frequency_cm-1": 220, "symmetry": "E", "area_percent_of_strongest": null, "kinetic_energy_and_motion": "Nb 39%, Ga 30%, Rh 30%"}, {"frequency_cm-1": 226, "symmetry": "B1", "area_percent_of_strongest": null, "kinetic_energy_and_motion": "Rh 67%, Sb 24%; stretches Rh–Sb"}, {"frequency_cm-1": 229, "symmetry": "E", "area_percent_of_strongest": null, "kinetic_energy_and_motion": "Rh 53%, Nb 25%, Sb 17%; stretches Rh–Sb"}, {"frequency_cm-1": 238, "symmetry": "B1", "area_percent_of_strongest": null, "kinetic_energy_and_motion": "Nb 62%, Ga 25%"}, {"frequency_cm-1": 239, "symmetry": "B2", "area_percent_of_strongest": null, "kinetic_energy_and_motion": "Rh 68%, Sb 17%; stretches Rh–Sb"}, {"frequency_cm-1": 244, "symmetry": "E", "area_percent_of_strongest": null, "kinetic_energy_and_motion": "Nb 67%, Sb 17%"}, {"frequency_cm-1": 250, "symmetry": "E", "area_percent_of_strongest": null, "kinetic_energy_and_motion": "Nb 44%, Sb 31%, Rh 25%; stretches Rh–Sb"}], "optical_modes_by_where_symmetry_allows_them": {"Raman": "2A1 + 4B1", "Raman and infrared": "4B2 + 10E", "neither Raman nor infrared": "3A2"}, "mean_electronic_permittivity": 21.77}, "ground_state": {"method": "r²SCAN", "program": "dft", "energy_above_hull_meV_per_atom": 3, "magnetic_order": "none"}, "notes_on_the_results": {"notes": ["In r²SCAN the least direct gap is only 0.51 eV, under our limit of 0.7 eV, below which a response of third order depends strongly on the gap, and may not be converged. So the lines' areas are unsettled, and nothing that rests on them counts as a value.", "By the unsettled areas, the line of largest area, at 187 cm⁻¹ and of symmetry E, has an efficiency of 12984 × 10⁻⁹ per cm and steradian, and 42% of the area of all the transverse lines. Together, they have 30770 × 10⁻⁹ per cm and steradian.", "With a least direct gap of only 0.51 eV in r²SCAN, the Raman strengths are rough, and in our test a gap of 1.2 eV gave ZnO the wrong strongest line. They grow fast as a gap narrows, so any error in the gap shows in them, and a laser of 2.33 eV that is near the real gap, or above it, gives other strengths, by resonance.", "Polar modes are given at their transverse frequencies, with only the Raman area that is scattered within about 15 cm⁻¹ of those. Their longitudinal and oblique waves scatter at other frequencies, up to 274 cm⁻¹, and are left out of the lines, the total and the shares."]}, "run_times": {"this_property": ["r²SCAN DFPT Γ-point phonons, permittivity and Born charges with their ground state (12 atoms, 200 k-points, further k-points of its own for the field's response): 4.5 min on 16 vCPUs (Intel Xeon).", "r²SCAN DFPT Raman tensors and χ⁽²⁾ with their ground state (12 atoms, 4×4×4 k-mesh, 7×7×7 k-mesh for the density and further k-points of its own for the field's response): 15 min on 16 vCPUs (Intel Xeon).", "Together these used 5.2 vCPU-hours."]}}